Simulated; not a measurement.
{"formula": "ZrCl4", "space_group": "P2/c", "property": "relaxed structure and ground state", "method": {"name": "r²SCAN-L", "program": "VASP 6.6.1", "in_general": "The crystal is relaxed with density functional theory in VASP, a plane-wave PAW code, using r²SCAN-L, a meta-GGA functional that takes the density's Laplacian in place of the orbitals' kinetic energy, with spin. DFT starts from a learned potential's guess (PET-MAD or PET-OMat) where that lies near the starting structure, and from the starting structure too where the guess goes far. A few collinear magnetic orders are tried wherever a moment survives, and the relaxation keeps the starting symmetry unless such an order lowers it. All this is at 0 K, for perfectly ordered crystals, without zero-point energy, spin–orbit coupling, a Hubbard U or long-range dispersion forces. VASP gives the energies, forces and stresses, and our own optimiser moves the atoms and the cell, with the stress corrected for the finite cutoff. With moments it converges badly in VASP at these settings. In our tests on 16 small magnets a tenth of its runs failed, and only four crystals had a result after four or more hours on 16 CPUs. Four elements that it doesn't take here converged in it to energies that seem too low by over 0.1 eV per atom, and a compound could do the same.", "caveats": ["In our tests this functional took one or more elements, which it isn't run on, to energies that seem too low by over 0.1 eV per atom. A compound could do the same.", "A structure of 1931 has it as cubic. This is the accepted monoclinic one, with chains of octahedra."]}, "structure": {"cell": {"a": 6.437, "b": 7.488, "c": 6.256, "beta": 108.65}, "sites": [["Zr", "2e", 0, 0.1645, 0.25], ["Cl", "4g", 0.2244, 0.1065, 0.9964], ["Cl", "4g", 0.2529, 0.3623, 0.4784]], "relaxed_in": "r²SCAN-L", "starting_structure": "a measured one from the Crystallography Open Database", "before_relaxation": {"space_group": "P2/c", "cell": {"a": 6.361, "b": 7.407, "c": 6.256, "beta": 109.3}, "sites": [["Zr", "2e", 0, 0.1641, 0.25], ["Cl", "4g", 0.2263, 0.1076, 0.9978], ["Cl", "4g", 0.2552, 0.3629, 0.4795]]}}, "values": {"volume_Å3_per_atom": 28.57, "density_g_per_cm3": 2.71, "formation_energy_eV_per_atom": -2.038, "band_gap_eV": 3.78, "least_direct_gap_eV": 3.8, "magnetic_order": "none"}, "measured": ["Measured at an unlisted temperature: a = 6.361 Å, b = 7.407 Å, c = 6.256 Å and β = 109.30° (Krebs, Zeitschrift für anorganische und allgemeine Chemie 378, 263, 1970; COD 1537550). The relaxed volume is 2.7% larger. In the measured cell, the relaxed fractional coordinates put every atom within 0.02 Å of its measured place."], "notes_on_the_results": {"notes": ["Relaxed ZrCl₄: space group P2/c, 10 atoms in the primitive cell, 28.57 Å³ per atom, 2.71 g/cm³", "Neighbours: Zr has 6 Cl (2 at 2.32, 2 at 2.50 and 2 at 2.67 Å) [ZrCl₆ octahedron, uneven bonds, angles 79 to 101°]. Cl1 has 2 Zr at 2.50 and 2.67 Å (101° apart). Cl2 has 1 Zr at 2.32 Å. The shortest Zr–Zr distance is 3.98 Å.", "The strongest bonds, judged by their lengths, form chains, and the shortest contact between those is Cl–Cl at 3.73 Å.", "Formation energy: −2.038 eV per atom, from hcp Zr (space group P6_3/mmc) and Cl₂ molecules.", "Magnetism: no moments survive from a start with parallel spins.", "Band gap (r²SCAN-L): 3.78 eV, indirect, from Γ to the zone-boundary point k = (0.5, 0.5, 0). The least direct gap is 3.80 eV, at a point near k = (0.34, 0, −0.43). Here k is in the reciprocal axes of the conventional cell."]}, "run_times": {"this_calculation": ["VASP, r²SCAN-L single point (10 atoms, 16 k-points, spin-polarised, light settings): 3.2 min on 4 vCPUs (AMD EPYC).", "The learned potential PET-OMat, finite-difference Hessian to precondition DFT's relaxation, 2 runs (10 atoms): 8 to 12 s each on 4 vCPUs.", "VASP, r²SCAN-L relaxation, 2 runs (10 atoms, 3 steps): 2.9 min (72 k-points) and 7.0 min (16 k-points) on 16 vCPUs (AMD EPYC).", "VASP, r²SCAN-L single point with band energies (10 atoms, 36 k-points, bands at 157 k-points): 3.1 min on 16 vCPUs (AMD EPYC).", "Together these used 3.7 vCPU-hours."]}}